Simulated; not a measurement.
{"formula": "K4CdP2", "space_group": "R-3m", "property": "large polarons", "method": {"name": "r²SCAN+rVV10, by Fröhlich's model and Feynman's solution of it, from the band masses, the Born charges and the vibrations at Γ, with the response to a field in r²SCAN", "program": "dft", "known_error": "In our tests on six simple semiconductors and halides, the electrons' coupling lay within 20% of the value that follows from measurements in five (listed by Devreese, arXiv:cond-mat/0004497) and was half of it in CuCl (whose measured phonon we took from memory), and holes, edges of d or f bands and compounds of Pb, Bi or Po weren't tested."}, "notes": ["Masses are in electron masses, at the polar phonons' energy from each band edge, and α is the Fröhlich coupling. The model leaves out short-range forces, which can trap a carrier whatever its α.", "Here k is in the reciprocal vectors of the cell that is given.", "The remaining notes are on the crystal's structure and ground state.", "The gap in r²SCAN+rVV10 is typically 20 to 30% too narrow, by our tests."], "caution": "Some of these results are doubtful; see the notes after them.", "structure": {"cell": {"a": 5.64, "c": 26.948}, "sites": [["K", "6c", 0, 0, 0.2079], ["K", "6c", 0, 0, 0.3925], ["Cd", "3a", 0, 0, 0], ["P", "6c", 0, 0, 0.0887]], "relaxed_in": "r²SCAN+rVV10", "starting_structure": "a calculated one from the Materials Project"}, "values": {"electron_frohlich_coupling": 1.26, "electron_polaron_binding_meV": 29, "electron_polaron_mass_m_e": 0.36, "hole_frohlich_coupling": 4.07, "hole_polaron_binding_meV": 96, "hole_polaron_mass_m_e": 8.9, "mean_longitudinal_polar_phonon_meV": 22}, "ground_state": {"method": "r²SCAN+rVV10", "program": "dft", "energy_above_hull_meV_per_atom": 0, "magnetic_order": "none"}, "notes_on_the_results": {"notes": ["ε∞ is 4.46 and ε₀ is 7.64, and 1/ε∞ − 1/ε₀, as a mean over directions, is 0.0929. The longitudinal polar modes that screen most lie between 10 and 45 meV. One mean stands for them only roughly.", "Electrons, at Γ: the conductivity mass is 0.29, and α uses ⟨√m⟩² = 0.29. Summed over the polar modes, α is 1.26, and with a mean phonon of 22 meV the length √(ħ/2mω) is 24.4 Å. The polaron is bound by 28.6 meV, and its mass is 0.36.", "Holes, at the zone-boundary point k = (0, 0.5, 1): the conductivity mass is 2.6, and α uses ⟨√m⟩² = 3.0. Summed over the polar modes, α is 4.07, and with a mean phonon of 22 meV the length √(ħ/2mω) is 7.5 Å. The polaron is bound by 96.2 meV, and its mass is 8.9. With the band's anisotropy, the coupling adds to the polaron's mass, to first order, as α = 5.22 would in a round band. By direction and band, the masses run from about 1.1 to 9.8 or more, so one mass stands for them only roughly.", "Each band within 0.12 eV of an edge is calculated out to 0.4 Å⁻¹ from it, and interpolated smoothly between the calculated directions. The conductivity mass is from the carriers' mean squared speed in those bands, by Boltzmann's weights. Their kT is set to two fifths of the phonons' energy, so that a parabolic band's current would be carried at that energy.", "For the coupling and the range of masses, a band is taken as a parabola in each direction, which understates α and the polaron's mass where it flattens further out. Where it doesn't reach the phonons' energy, the parabola is fitted where it comes nearest to that, and is rough. In the coupling, a split-off band counts by its Boltzmann factor at 300 K, or is left out if it's over 0.04 eV away and flat in some direction. A polaron's mass is the conductivity mass times the factor that Feynman's whole solution gives for the ellipsoid that best fits its band.", "With so narrow a calculated gap, ε∞ and a light band's mass can be far off, and the polarons' values with them."]}, "run_times": {"this_property": ["r²SCAN+rVV10 finite-difference Γ-point phonons with their ground state (7 atoms, 108 k-points): 25 s on 16 vCPUs (AMD EPYC).", "r²SCAN DFPT permittivity and Born charges with their ground state (7 atoms, 108 k-points, further k-points of its own for the field's response): 23 s on 16 vCPUs (AMD EPYC).", "r²SCAN+rVV10 single point with band energies (7 atoms, 32 k-points, bands at 56 k-points): 14 s on 4 vCPUs (AMD EPYC).", "r²SCAN+rVV10 single point with band energies (7 atoms, 32 k-points, bands at 98 k-points): 6 s on 16 vCPUs (AMD EPYC).", "Together these used 15 vCPU-minutes."]}}